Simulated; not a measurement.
{"formula": "Li2UBr6", "space_group": "P-31c", "property": "Bader charges", "method": {"name": "r²SCAN+rVV10, with Bader's analysis of the density", "program": "our DFT code", "known_error": "In our tests on over 100 crystals, our DFT code's and VASP's mean charges of an element differed by 0.01 e in the median, and by about 0.3 e at most, in perchlorates, where our DFT code's match a calculation with all the electrons."}, "notes": ["A Bader charge is not an oxidation state: in a salt it's usually smaller, and in an alloy it also counts how the atoms share the space.", "Our own script averages the atoms' charges, and gives any maximum of the density on a bond between two like atoms of a non-metal or metalloid to those atoms.", "The values leave out spin–orbit coupling.", "The remaining notes are on the crystal's structure and ground state.", "A partly filled 5f shell has several states in r²SCAN, and a calculation can end in one that is up to 0.1 eV per atom above the lowest, with another gap and another ranking of the magnetic orders.", "The ground state's moments on uranium are the spins alone, without the orbital moments that spin–orbit coupling brings. The real moments on uranium, and their order, may be quite different, or they may vanish.", "r²SCAN puts the filled 5f levels of uranium too high and the empty ones too low, so the real gap may be much wider than r²SCAN's, as it was by 1.5 to 2 eV in our tests of three dioxides.", "r²SCAN+rVV10 can choose the wrong magnetic order, or give one to a crystal that really has none."], "caution": "The crystal's structure or ground state is in some doubt; see the notes after the results.", "values": {"mean_charges_e": {"Li": 0.91, "U": 2.22, "Br": -0.67}, "mean_basin_volumes_Å3": {"Li": 3.9, "U": 19.9, "Br": 37.9}}, "structure": {"cell": {"a": 6.85, "c": 12.575}, "sites": [["Li", "2a", 0, 0, 0.25], ["Li", "2c", "1/3", "2/3", 0.25], ["U", "2d", "2/3", "1/3", 0.25], ["Br", "12i", 0.0046, 0.3332, 0.127]], "relaxed_in": "r²SCAN+rVV10", "starting_structure": "a calculated one from the Open Quantum Materials Database"}, "ground_state": {"method": "r²SCAN+rVV10", "program": "our DFT code", "energy_above_hull_meV_per_atom": 0, "magnetic_order": "ferromagnetic", "kind_of_order_is_decided_in_this_method": false}, "notes_on_the_results": {"notes": ["The remaining notes are on the crystal's structure and ground state.", "The magnetic order is undecided, since the lowest states are too close to rank with confidence.", "A distortion to a lower symmetry strains the crystal by up to 0.5% and shifts atoms by up to 0.01 Å, which is averaged out in the structure that is given."]}, "run_times": {"this_property": ["Our DFT code, r²SCAN+rVV10 single point with Bader charges (36 atoms, 54 k-points, spin-polarised): 3.2 min on 16 vCPUs (Intel Xeon)."]}}